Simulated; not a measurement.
{"formula": "AmMg2H6", "space_group": "P4/mmm", "property": "magnetic ground state among collinear orders", "method": {"name": "r²SCAN", "program": "dft", "known_error": "On compounds of Ce, Yb and the actinides in our tests, it told rightly whether a magnet has a net moment or is an antiferromagnet in 29 of 41, and gave moments to 30 of 43 that have no magnetic order."}, "notes": ["The moments are spins alone, and a site's is that within a sphere whose radius is about 0.4 of its atom's shortest bond.", "The values with spin–orbit coupling rest on a further run, with no atom moved and the spins started along c. All the others leave it out.", "Nearly all the compounds of Am from which the hull is built are copies of like elements' compounds, so a missing competing phase is likelier than usual.", "A partly filled 5f shell has several states in r²SCAN, and a calculation can end in one that is up to 0.1 eV per atom above the lowest, with another gap and another ranking of the magnetic orders. In our tests, r²SCAN's volumes for metals with moments on americium ran from 4 to 15% too large. In our tests against measurement, r²SCAN bound trivalent americium too weakly, by about 0.8 eV for each Am atom, and tetravalent by 0.4. So it can make americium divalent where it really isn't.", "The moments on americium are the spins alone, without the orbital moment. In trivalent americium, the usual kind, the orbital moment cancels the spin, so americium may really have no moment.", "DFT can miss strong correlation in the 5f bands of americium, so the real states at the Fermi level may be quite different.", "r²SCAN can give a metal moments that are too large, or that the real one lacks, and can choose the wrong order."], "caution": "Some of these results are doubtful; see the notes after them.", "values": {"magnetic_order": "antiferromagnetic", "kind_of_order_is_decided_in_this_method": false, "net_moment_μB_per_formula_unit": 0.0, "site_moments_μB": {"Am": [6.06, -6.06]}, "with_spin_orbit": {"sizes_of_spin_moments_μB": {"Am": 5.85}}, "without_it_on_the_same_k_points": {"sizes_of_spin_moments_μB": {"Am": 6.06}}, "list_of_orders": [{"order": "the ground state's order (spins opposed in none of the Am–Am pairs at 3.68 Å and all at 8.01 Å)", "energy_meV_per_magnetic_atom": -0.9}, {"order": "spins opposed in none of the Am–Am pairs at 3.68 Å and half at 8.01 Å", "energy_meV_per_magnetic_atom": -0.2}, {"order": "parallel spins", "energy_meV_per_magnetic_atom": 0}, {"order": "spins opposed in 1/4 of the Am–Am pairs at 3.68 Å and none at 8.01 Å", "energy_meV_per_magnetic_atom": 48}, {"order": "spins opposed in all of the Am–Am pairs at 3.68 Å and all at 8.01 Å", "energy_meV_per_magnetic_atom": 87}]}, "structure": {"cell": {"a": 3.68, "c": 8.007}, "sites": [["Am", "1a", 0, 0, 0], ["Mg", "2h", 0.5, 0.5, 0.2753], ["H", "1c", 0.5, 0.5, 0], ["H", "1d", 0.5, 0.5, 0.5], ["H", "4i", 0, 0.5, 0.2046]], "relaxed_in": "r²SCAN", "starting_structure": "a guess, made by putting other elements into another crystal's structure, with its cell estimated from like compounds, by learned potentials and a fit to DFT's volumes"}, "ground_state": {"method": "r²SCAN", "program": "dft", "energy_above_hull_meV_per_atom": 0}, "notes_on_the_results": {"notes": ["By their coarse meshes of k-points, the list's energies can be several meV off.", "The magnetic order is undecided, since the lowest states are too close to rank with confidence. One of them has a net moment of 7.0 μB per formula unit, and the values are for another. Spins are parallel out to 7.36 Å, and opposed in all of the Am–Am pairs at 8.01 Å and in none at 8.23 Å. The spins form alternating (001) layers, 8.0 Å apart.", "This is the lowest state found from eight collinear starts. The list's distances and energies, per Am, are from rougher runs with fewer k-points, on the structure relaxed from parallel spins. With the full k-points, and relaxed only where that promised a gain, this state lies 0.7 meV per Am below parallel spins. Relaxing this order promised next to no gain, so its structure is the one to which the parallel start relaxed. The list leaves out further states, from +81 up.", "The ground state's bands, in r²SCAN, touch or overlap only slightly, and that functional can close a real gap."]}}